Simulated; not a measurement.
{"series": "TaI* → Ta* + I* on Al₃Ta(110)", "what_changes": "the layer that covers the face", "about": "These values are gathered from the members' own records, and the series may have further members that aren't given here. A pair of members is compared in the methods that have both. The methods disagree on it if two put it in opposite orders, each by more than any stated margin, and it's otherwise too close to tell if one is within that margin. Signs are counted likewise. A percentage is null where the mean size is within the margin. Agreement between methods doesn't show that they're right.", "quantities": [{"quantity": "the top above the reactants, in eV", "methods_and_checks": ["Plane-wave PAW DFT. rev-vdW-DF2 made the structures and vibrations, from starts that learned potentials proposed, and r²SCAN+rVV10, optB88-vdW and RPBE are single points on those structures. optB88-vdW is close kin to rev-vdW-DF2, so their agreement shows little. RPBE has no dispersion, so it binds large fragments too weakly, to the slab and to each other. A star marks what is adsorbed. Energies are electronic, with no zero-point energy unless they say so. PET-MAD ran with D3 dispersion. A covered cell keeps its whole layer, and no barrier to getting through that is counted. Against 15 barriers of small molecules on Ru, Rh, Ir and NiAl, derived from measurements (three are those of functionals that match molecular beams, one of them RPBE), the mean absolute error was 0.41 eV (46% of the mean size) in rev-vdW-DF2, 0.50 (55%) in r²SCAN+rVV10, 0.35 (39%) in optB88-vdW and 0.16 (18%) in RPBE. On average rev-vdW-DF2 put the 7 from the gas 0.56 eV (77%) too low, the 5 splittings on the surface 0.29 eV (31%) too low and the 3 recombinations 0.28 eV (22%) too high. In rev-vdW-DF2, 29 differences between them of over 0.2 eV (0.87 on average) were 58% off, and 86% had the right sign. So rev-vdW-DF2 missed our pass mark (0.2 eV and 25%, with differences under 50% off and 85% right in sign). RPBE met it. Trends between faces are barely tested. No measured case had a halogen, a precursor or a large ligand, or was on Mo or a silicide. That check is of clean faces. Among spectators only two values were checked, water's binding among O on Ru and CO's barrier to burning among O on Rh (with 0.44 of a layer, against the measured 0.5), and the mean absolute error was 0.18 eV (20% of the mean size) in rev-vdW-DF2, 0.33 (37%) in r²SCAN+rVV10, 0.18 (21%) in optB88-vdW and 0.27 (30%) in RPBE. These are too few for a pass."], "members": [{"member": "none", "rev-vdW-DF2": 0.85, "r²SCAN+rVV10": 0.98, "optB88-vdW": 0.82, "RPBE": 0.81}, {"member": "C*, 13 in the cell, or 9.3 a nm²", "note": "Its own record lists doubts. ", "rev-vdW-DF2": 0.58, "r²SCAN+rVV10": 0.6, "optB88-vdW": 0.63, "RPBE": 0.59}, {"member": "Al*, 24 in the cell, or 17.2 a nm²", "note": "On the lowest proposed path DFT couldn't converge this step's saddle, so the barrier is only an estimate, which may be too high or too low. Its own record lists doubts.", "r²SCAN+rVV10": 0.64, "optB88-vdW": 0.45, "RPBE": 0.59}]}]}